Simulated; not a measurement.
{"formula": "FeRuP", "space_group": "Pnma", "property": "magnetic ground state among collinear orders", "method": {"name": "r²SCAN", "program": "dft", "known_error": "On metals of V to Ni other than oxides and halides in our tests, it told rightly whether a magnet has a net moment or is an antiferromagnet in 82 of 96, made strong magnets' net moments 14% too large on average, and gave moments to 13 of 22 that have no magnetic order. Its competing phases and elements may have used any of our builds. Put on one zero, their energies agreed within 0.13 meV per atom in nine of ten, but about one magnetic run in fifty ended in another state."}, "notes": ["The moments are spins alone, and a site's is that within a sphere whose radius is about 0.4 of its atom's shortest bond.", "r²SCAN puts the magnetic metals Cr, Fe and Co too low in energy beside many of their compounds, so one that has been made can seem unstable, most of all where that element is among its competing phases.", "Plain r²SCAN's moments in the antiferromagnetic metals that we tested were about right where the measured ones are large, but 1 to 2 μB too high where those are about 2 μB or less. Plain r²SCAN also gives moments, small or large, to many metals that have no magnetic order."], "caution": "Some of these results are doubtful; see the notes after them.", "values": {"magnetic_order": "antiferromagnetic", "kind_of_order_is_decided_in_this_method": true, "net_moment_μB_per_formula_unit": 0.0, "site_moments_μB": {"Fe": [1.71, -1.71], "Ru": [0.22, -0.22]}, "list_of_orders": [{"order": "the ground state's order (spins opposed in half of the Fe–Fe pairs at 2.65 Å, all at 3.70 Å and none at 5.11 Å)", "energy_meV_per_magnetic_atom": -28}, {"order": "spins opposed in none of the Fe–Fe pairs at 2.65 Å, half at 3.70 Å and half at 5.11 Å", "energy_meV_per_magnetic_atom": -22}, {"order": "spins opposed in none of the Fe–Fe pairs at 2.65 Å, all at 3.70 Å and all at 5.11 Å", "energy_meV_per_magnetic_atom": -16.4}, {"order": "spins opposed in half of the Fe–Fe pairs at 2.65 Å, half at 3.70 Å and half at 5.11 Å", "energy_meV_per_magnetic_atom": -16.3}, {"order": "spins opposed in all of the Fe–Fe pairs at 2.65 Å, none at 3.70 Å and none at 5.11 Å", "energy_meV_per_magnetic_atom": -14.3}, {"order": "parallel spins", "energy_meV_per_magnetic_atom": 0}]}, "structure": {"cell": {"a": 5.712, "b": 3.748, "c": 6.612}, "sites": [["Fe", "4c", 0.1401, 0.25, 0.0683], ["Ru", "4c", 0.0173, 0.25, 0.6676], ["P", "4c", 0.2577, 0.25, 0.3846]], "relaxed_in": "r²SCAN", "starting_structure": "a calculated one from the Open Quantum Materials Database"}, "ground_state": {"method": "r²SCAN", "program": "dft", "energy_above_hull_meV_per_atom": 33}, "notes_on_the_results": {"notes": ["By their coarse meshes of k-points, the list's energies can be several meV off.", "Spins are opposed in half of the Fe–Fe pairs at 2.62 Å and in all at 3.73 Å. The spins form (011) layers 1.2 to 2.1 Å apart, two up and two down.", "This is the lowest state found from 19 collinear starts. The list's distances and energies, per Fe, are from rougher runs with fewer k-points, on the structure relaxed from parallel spins. With the two compared states relaxed and with the full k-points, this state lies 40 meV per Fe below parallel spins. The list leaves out further states, from −15.7 up.", "In its magnetic order, a distortion strains the crystal by up to 0.7% and shifts atoms by up to 0.01 Å, which is averaged out in the structure that is given."]}}